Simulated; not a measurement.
{"formula": "SnPO3F", "space_group": "P2_1/c", "property": "effective masses", "method": {"name": "r²SCAN+rVV10 without spin–orbit coupling or phonons, as the bare bands' conductivity masses, averaged over each edge's carriers at 300 K", "program": "The DFT code and BoltzTraP2 26.3.1", "known_error": "In our tests against HSE06 with spin–orbit coupling, r²SCAN's mean masses were 8% off for the electrons of 12 semiconductors and 13% off for the holes of nine, which were mostly too light."}, "notes": ["A carrier's mass is the harmonic mean over directions.", "The distance to the next band is the least at one k-point, among the states within 0.1 eV of the edge.", "Spin–orbit coupling on its heavy atoms can change the masses markedly.", "Coordinates of k are in the reciprocal axes of the conventional cell.", "The remaining notes are on the crystal's structure and ground state.", "The gap in r²SCAN+rVV10 is typically 20 to 30% too narrow, by our tests."], "values": {"electron_mass_mₑ": 0.67, "electron_masses_by_direction_mₑ": {"at 10° from a": 0.54, "at 10° from the normal to the ab plane": 0.75, "along b": 0.77}, "electron_mass_within_layers_mₑ": 0.63, "electron_density_of_states_mass_mₑ": 0.67, "effective_density_of_conduction_states_at_300_K_per_cm3": 1.4e+19, "conduction_bottom_at": "zone-boundary point k = (0.5, 0, 0)", "distance_to_the_next_conduction_band_eV": 0.45, "hole_mass_mₑ": 1.5, "hole_masses_by_direction_mₑ": {"at 3° from the normal to the ab plane": 1.1, "along b": 1.2, "at 3° from a": 4.8}, "hole_mass_within_layers_mₑ": 1.8, "hole_density_of_states_mass_mₑ": 1.7, "effective_density_of_valence_states_at_300_K_per_cm3": 5.6e+19, "valence_top_at": "zone-boundary point k = (0.5, 0, 0)", "distance_to_the_next_valence_band_eV": 0.22}, "structure": {"cell": {"a": 4.623, "b": 12.443, "c": 6.099, "beta": 98.1}, "sites": [["Sn", "4e", 0.0289, 0.1249, 0.2655], ["P", "4e", 0.4029, 0.6483, 0.8419], ["O", "4e", 0.2132, 0.7302, 0.7071], ["O", "4e", 0.2401, 0.5752, 0.9829], ["O", "4e", 0.3138, 0.1948, 0.5387], ["F", "4e", 0.4998, 0.5718, 0.6614]], "relaxed_in": "r²SCAN+rVV10", "starting_structure": "a calculated one from the Materials Project"}, "ground_state": {"method": "r²SCAN+rVV10", "program": "dft", "energy_above_hull_meV_per_atom": 0, "magnetic_order": "none"}, "run_times": {"this_property": ["r²SCAN+rVV10 single point with band energies, 6 runs (24 atoms, 24 k-points): from 7 s (bands at 56 k-points) to 22 s (bands at 251 k-points) on 16 vCPUs (AMD EPYC), summing to 1.8 min.", "BoltzTraP2, band interpolation and Boltzmann transport (24 atoms, 4 bands, 636 irreducible k-points): 20 s on 4 vCPUs (AMD EPYC).", "Together these used 30 vCPU-minutes."]}}